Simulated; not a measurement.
{"formula": "Li3MnRhO6", "space_group": "C2", "property": "magnetic ordering temperature, exchange couplings and magnons", "method": {"name": "r²SCAN+U (U = 1.7 eV on Mn) fit to collinear orders' energies, with a classical Monte Carlo", "program": "The DFT code and UppASD 6.0.2", "known_error": "On oxides and fluorides with a U it was mostly too low, and came within a quarter of the measured ordering temperature for 7 of 9 in our first test but only 1 of 11 in a second, where it gave 0.1 to 2 times the measured one, and it was far too high for a ferromagnetic iodide."}, "notes": ["The couplings are from the energies of collinear orders, with the relaxed crystal held. 25 runs were made, in cells of up to 22 atoms. The k-meshes have 90 to 192 points.", "In a ferrimagnet the Curie–Weiss temperature describes only the susceptibility far above the transition, and says little about the transition itself.", "The Curie–Weiss temperature is much rougher than an ordering temperature, and can have the wrong sign where couplings compete.", "A coupling's neighbours are the number of such pairs that an atom of its first site has, on average.", "With a U the couplings and magnons may still be too strong. Classical spins order too low, which can hide that in the temperature.", "The remaining notes are on the crystal's structure and ground state.", "r²SCAN+U can choose the wrong magnetic order, or give one to a crystal that really has none."], "caution": "Some of these results are doubtful; see the notes after them.", "structure": {"cell": {"a": 4.911, "b": 8.862, "c": 5.001, "beta": 106.57}, "sites": [["Li", "2a", 0, 0, 0], ["Li", "2a", 0, 0.3249, 0], ["Li", "2b", 0, 0.1476, 0.5], ["Mn", "2b", 0, 0.4897, 0.5], ["Rh", "2b", 0, 0.8118, 0.5], ["O", "4c", 0.2189, 0.6461, 0.7187], ["O", "4c", 0.2376, 0.3378, 0.7187], ["O", "4c", 0.2529, 0.4717, 0.2775]], "relaxed_in": "r²SCAN+U (U = 1.7 eV on Mn)", "starting_structure": "a calculated one from the Open Quantum Materials Database"}, "values": {"curie_temperature_K": 101, "mean_field_temperature_K": 164, "curie_weiss_temperature_K": -80, "model_keeps_the_order": true, "magnon_bandwidth_meV": 60, "spin_wave_stiffness_meV_Å2": 298, "exchange_stiffness_pJ_per_m": 1.1, "mean_spins_with_what_they_induce_μB": {"Mn": 3.0, "Rh": 2.0}, "chief_couplings": [{"pair": "Mn–Rh", "distance_Å": 2.85, "neighbours": 1, "spins": "opposed", "J_meV": -18.3}, {"pair": "Mn–Rh", "distance_Å": 2.92, "neighbours": 2, "spins": "opposed", "J_meV": -4.1}, {"pair": "Mn–Rh", "distance_Å": 5.15, "neighbours": 2, "spins": "opposed", "J_meV": -0.43}, {"pair": "Mn–Rh", "distance_Å": 5.68, "neighbours": 2, "spins": "opposed", "J_meV": -0.9}, {"pair": "Mn–Rh", "distance_Å": 5.76, "neighbours": 2, "spins": "opposed", "J_meV": -0.9}, {"pair": "Rh–Rh", "distance_Å": 4.91, "neighbours": 2, "spins": "parallel", "J_meV": 1.5}, {"pair": "Rh–Rh", "distance_Å": 5.07, "neighbours": 4, "spins": "parallel", "J_meV": 3.7}, {"pair": "Mn–Mn", "distance_Å": 5.07, "neighbours": 4, "spins": "parallel", "J_meV": 0.9}]}, "ground_state": {"method": "r²SCAN+U", "program": "dft", "energy_above_hull_meV_per_atom": 76, "magnetic_order": "ferrimagnetic"}, "notes_on_the_results": {"notes": ["They are fitted to E = −Σ J e·e over pairs of unit vectors, so a positive J favours parallel spins. There are 16 couplings, out to 6.6 Å, which take in those of longer bonds. Of the couplings, 8 are too small to tell from none, and taken as none. The fit has no separate term for 2 bonds within that reach, the shortest at 6.01 Å, so their couplings are either missing or taken in by others. The fit misses the energies by 0.48 meV per spin, where those energies span 32 meV per spin. So large a misfit could hide weak couplings that matter, so the results are rough.", "All of one atom's couplings add up to: Mn +34.5, Rh +48.9 meV. In such a sum each counts as positive where it favours this order. In the model, parallel spins lie 31 meV per spin above this order, with the structure held.", "In the model this order is stable against every small turn, so no spiral, canting or other order lies lower.", "The magnons are from linear spin-wave theory without anisotropy. Their stiffness is the geometric mean of three principal values that run from 120 to 590 meV Å².", "With the same couplings, quantum spins that all had one S would have mean-field and Curie–Weiss temperatures (S + 1)/S times as large as these classical ones. But the model's moments differ in size, and if the real spins do too, no such factor holds.", "The remaining notes are on the crystal's structure and ground state.", "The crystal has moments on Rh, which has no U, and in our tests on such compounds so narrow a gap in r²SCAN+U was typically a seventh of HSE06's.", "The ground state leaves out spin–orbit coupling, which is strong on Rh, and can change or remove the moments, and with them the order and any gap."]}, "run_times": {"this_property": ["r²SCAN+U single point, 2 runs (11 atoms, 192 k-points, spin-polarised): 71 to 73 s each on 4 vCPUs (Intel Xeon).", "r²SCAN+U single point, 23 runs (22 atoms, spin-polarised): from 18 s to 46 s (both of those: 108 k-points) on 16 vCPUs (Intel Xeon), summing to 10 min.", "UppASD, classical Heisenberg Monte Carlo temperature scan with the model's ground state and spin waves (2 spins and 14 couplings per cell, supercells of some thousands of spins): 40 s on 16 vCPUs (AMD EPYC).", "Together these used 3.1 vCPU-hours."]}}